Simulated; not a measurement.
{"formula": "Zr2Co2Ge", "space_group": "C2/c", "property": "electric field gradients and quadrupole couplings", "method": {"name": "r²SCAN", "program": "dft", "known_error": "In our tests on 74 crystals, none a known magnet or with a U, 83 quadrupole couplings lay typically 10% from the measured ones, but small ones can be far off, and in four salts with nearly degenerate d orbitals Fe's Mössbauer splittings were mostly 1.6 to 3 times too large."}, "notes": ["The gradients are for atoms at rest. Vzz is the tensor's principal value of largest size. A coupling is the size of eQVzz/h, for the isotope's tabulated quadrupole moment Q (Stone, IAEA, INDC(NDS)-0833, 2021).", "The gradients are those of the magnetic state, whose order, uneven filling of the orbitals or slight distortion can give a site a gradient or an asymmetry that the structure's symmetry forbids. Where it makes a site's atoms differ, the largest is given. An NQR line leaves out the hyperfine field of that order, which would split it.", "The remaining notes are on the crystal's structure and ground state.", "r²SCAN puts the magnetic metals Cr, Fe and Co too low in energy beside many of their compounds, so one that has been made can seem unstable, most of all where that element is among its competing phases."], "caution": "Some of these results are doubtful; see the notes after them.", "structure": {"cell": {"a": 8.863, "b": 5.049, "c": 7.26, "beta": 103.75}, "sites": [["Zr", "8f", 0.1452, 0.1482, 0.1466], ["Co", "8f", 0.1419, 0.3594, 0.5034], ["Ge", "4e", 0, 0.6567, 0.25]], "relaxed_in": "r²SCAN", "starting_structure": "a calculated one from the Alexandria database"}, "values": {"sites": {"Zr": {"Vzz_1e21_V_per_m2": 4.64, "asymmetry": 0.75, "isotope": "91Zr", "quadrupole_coupling_size_MHz": 19.7, "highest_NQR_line_MHz": 5.44}, "Co": {"Vzz_1e21_V_per_m2": -3.1, "asymmetry": 0.9, "Vzz_axis": "at 87° to its shortest bond (to Co)", "isotope": "59Co", "quadrupole_coupling_size_MHz": 31.5, "highest_NQR_line_MHz": 6.16}, "Ge": {"Vzz_1e21_V_per_m2": -4.66, "asymmetry": 0.68, "isotope": "73Ge", "quadrupole_coupling_size_MHz": 22.1, "highest_NQR_line_MHz": 3.54}}}, "ground_state": {"method": "r²SCAN", "program": "dft", "energy_above_hull_meV_per_atom": 111, "magnetic_order": "antiferromagnetic"}, "notes_on_the_results": {"notes": ["By Löwdin's projections, Co's d orbitals hold 7.88 electrons, and dxy + dx²−y² − (dxz + dyz)/2 − dz² is −0.20, with z along the axis of Vzz. These counts move charge from anions to cations, so they compare only between sites with like neighbours, and to about 0.03 electron. A positive imbalance makes Vzz more positive, but uneven p orbitals, which aren't counted, often outweigh it.", "At Zr and Ge, a coarser mesh of k-points may change the gradient by up to a quarter, or by 0.04 × 10²¹ V/m² where it is small.", "Where the asymmetry is near 1, Vzz's sign and axis say little.", "The remaining notes are on the crystal's structure and ground state.", "DFT often gives a metal weak moments that the real one lacks, so this one's may not be real."]}, "run_times": {"this_property": ["r²SCAN single point with electric field gradients, 2 runs (20 atoms, spin-polarised): 2.3 min (280 k-points) and 4.2 min (630 k-points) on 16 vCPUs (AMD EPYC).", "r²SCAN single point (20 atoms, 288 k-points, spin-polarised): 4.0 min on 16 vCPUs (Intel Xeon).", "Together these used 2.8 vCPU-hours."]}}